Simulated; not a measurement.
{"property": "segregation of a dopant, solute or vacancy to a planar fault", "host": "Re", "host_structure": "hcp", "fault": "I2 stacking fault on (0 0 0 1)", "guest": "Se on a site of Re", "series": ["Guests on sites of Re at the I2 stacking fault on (0 0 0 1) in hcp Re"], "definition": "A segregation energy is that of the cell with the guest at a site, less that with it at the reference, 12.3 Å from the fault's middle. A negative one means that the fault binds the guest.", "method": "r²SCAN, with plane waves and PAW, in a fixed periodic cell of 144 sites, in which the faults lie 27 Å apart and the guest 9.6 Å from its images. The learned potential PET-MAD, which knows no charge, relaxed 15 starts, with the guest or its neighbours pushed off each site. r²SCAN relaxed every atom, from each ideal site, keeping each start's symmetry. The plane waves faded out smoothly about a cutoff of 450 eV, with Gaussian smearing of 0.2 eV, and energies are taken to zero width. It was relaxed on 4×4×1 k-points, and its energy is on 7×7×2. The DFT code's search for lower electronic states ran on each final structure, on the coarser mesh, and included magnetic ones. PBEsol and RPBE repeated the main sites as single points on r²SCAN's structures, at 330 and 330 eV. The structures were scaled by 0.997 for PBEsol and 1.009 for RPBE, which brings the pure host to that functional's own volume. There is no spin–orbit coupling, and no vibration or temperature. Neighbours are listed out to 3.34 Å, or to 1.22 times the nearest one's distance if that is more.", "known_errors": "No segregation energy has been checked directly. The changes that they imply in an intrinsic fault's energy missed their check against four measured alloys of Cu and Ag, with 5 to 10% of solute: all fell, as measured, but the median error was 75% (8 mJ/m²), and the three of Cu fell too far. Wider or longer cells, or denser k-meshes, moved the energies of ten substitutional solutes in nonmagnetic elemental metals by 0.005 eV (5%) on average, and at most by 0.02. Larger cells weren't tried in compounds. A search with three times the starts and no symmetry changed one of 13 cases drawn at random, none of them an interstitial, by over 0.01 eV. That was Ni in TiN, by 0.06, which can leave its site in several directions. A metal's expansion is an estimate, corrected by the finer mesh's stress and a guessed stiffness, and can differ by 0.05 Å from its relaxed structure's.", "doubts": ["Some of these results are doubtful; see the notes after them."], "segregation_energy_on_the_site_nearest_the_fault's_middle_eV": {"r2SCAN": 0.313, "PBEsol": 0.233, "RPBE": 0.2}, "agreement": "The methods agree on the sign. They span 0.113, or 45% of their mean size.", "lowest_site_near_the_fault": {"height_ang": -3.36, "segregation_energy_eV": {"r2SCAN": -0.017, "PBEsol": -0.068, "RPBE": -0.074}}, "sites": [{"height_ang": -1.11, "segregation_energy_eV": {"r2SCAN": 0.313, "PBEsol": 0.233, "RPBE": 0.2}, "r2SCAN": {"without_the_guest": {"stacking": "cubic", "neighbours_ang": "3 Re at 2.731, 9 Re at 2.759", "bader_charge_e": -0.03}, "neighbours_ang": "1 Re at 2.748, 2 Re at 2.756, 2 Re at 2.838, 2 Re at 2.844, 2 Re at 2.857, 2 Re at 2.919, 1 Re at 2.929", "move_off_the_site_ang": 0.09, "bader_charge_e": -0.52, "segregation_on_the_coarser_mesh_eV": 0.3}}, {"height_ang": -3.36, "segregation_energy_eV": {"r2SCAN": -0.017, "PBEsol": -0.068, "RPBE": -0.074}, "r2SCAN": {"without_the_guest": {"stacking": "hexagonal", "neighbours_ang": "3 Re at 2.728, 9 Re at 2.759", "bader_charge_e": 0.03}, "neighbours_ang": "3 Re at 2.739, 6 Re at 2.800, 3 Re at 2.932", "move_off_the_site_ang": 0.09, "bader_charge_e": -0.52, "segregation_on_the_coarser_mesh_eV": 0.002}}, {"height_ang": -5.58, "segregation_energy_eV": {"r2SCAN": 0.192}, "r2SCAN": {"without_the_guest": {"stacking": "hexagonal", "neighbours_ang": "3 Re at 2.728, 3 Re at 2.749, 6 Re at 2.759", "bader_charge_e": 0.0}, "neighbours_ang": "3 Re at 2.775, 6 Re at 2.806, 1 Re at 2.816, 2 Re at 2.822", "move_off_the_site_ang": 0.05, "bader_charge_e": -0.55, "segregation_on_the_coarser_mesh_eV": 0.213}}, {"height_ang": -10.04, "segregation_energy_eV": {"r2SCAN": 0.056}, "r2SCAN": {"without_the_guest": {"stacking": "hexagonal", "neighbours_ang": "3 Re at 2.735, 3 Re at 2.747, 6 Re at 2.759", "bader_charge_e": 0.0}, "neighbours_ang": "2 Re at 2.786, 3 Re at 2.792, 2 Re at 2.802, 5 Re at 2.815", "move_off_the_site_ang": 0.03, "bader_charge_e": -0.55, "segregation_on_the_coarser_mesh_eV": 0.077}}, {"height_ang": -12.28, "role": "the reference", "stands_at_eV": 0.0, "r2SCAN": {"without_the_guest": {"stacking": "hexagonal", "neighbours_ang": "3 Re at 2.735, 3 Re at 2.747, 6 Re at 2.759", "bader_charge_e": 0.0}, "neighbours_ang": "4 Re at 2.784, 1 Re at 2.794, 2 Re at 2.803, 2 Re at 2.816, 3 Re at 2.822", "move_off_the_site_ang": 0.04, "bader_charge_e": -0.55}}], "change_in_the_fault's_energy_for_each_percent_of_those_sites_mJ_per_m2": {"about": "It's an estimate for dilute guests spread at random, with no segregation. One part sums the energies on the 6 atomic planes of Re nearest the fault, and is uncertain by about 8.2, from the reference alone. The other is from the clean fault's energies in the DFT code under biaxial strains of ±2%, as each per cent changes the lattice by +0.038%, taken as alike along all axes.", "r2SCAN": 23.6, "its_parts": {"from_the_sites": 23.7, "from_the_lattice": -0.1}}, "relaxation_volume_at_the_reference_from_the_cell's_pressure_r2SCAN_ang3": 1.7, "clean_fault_r2SCAN": {"energy_mJ_per_m2": 201, "expansion_along_the_normal_ang": 0.01, "volume_for_each_site_ang3": 14.71}, "perfect_crystal_r2SCAN": {"space_group": "P6_3/mmc (194)", "unstrained_cell_to_which_the_indices_refer": {"a_ang": 2.759, "b_ang": 2.759, "c_ang": 4.461, "alpha": 90.0, "beta": 90.0, "gamma": 120.0}, "bulk_modulus_at_fixed_shape_and_sites_GPa": 387}, "structures_r2SCAN": {"about": "The atoms are those nearest the guest, in Å from it, with z along the fault's normal.", "cell_ang": [[8.276, -4.778, 0.0], [0.0, 9.557, 0.0], [-1.379, -0.796, 26.776]], "at_a_height_of_-1.11_ang": ["Se 0.000 0.000 0.000", "Re -1.398 -0.807 -2.223", "Re -0.003 1.615 -2.233", "Re 1.397 -0.810 -2.233", "Re 1.422 2.455 0.073", "Re 2.837 0.004 0.073", "Re 1.408 -2.469 0.077", "Re -1.434 2.454 0.077", "Re -1.426 -2.475 0.076", "Re -2.856 0.002 0.076", "Re -0.006 -1.652 2.407", "Re -1.433 0.821 2.407", "Re 1.429 0.825 2.420", "Re -0.003 -3.165 -2.143", "Re -2.742 1.580 -2.143", "Re 2.738 1.581 -2.149", "Re 2.713 -1.570 2.287", "Re -0.004 3.134 2.287", "Re -2.723 -1.572 2.288", "Re -0.006 -0.003 -4.402", "Re 4.155 -0.817 -2.168", "Re -1.374 4.005 -2.167", "Re 1.370 4.007 -2.168", "Re 2.782 -3.192 -2.167", "Re 4.127 2.383 0.111", "Re -0.006 4.775 0.108", "Re 4.132 -2.392 0.108", "Re 1.376 -4.016 2.322", "Re -2.790 3.199 2.322", "Re -1.386 -0.800 4.568"], "at_the_reference": ["Se 0.000 0.000 0.000", "Re 0.013 -1.602 2.276", "Re -1.381 0.812 2.276", "Re -1.357 -2.430 -0.036", "Re -2.783 0.040 -0.036", "Re 1.410 0.814 2.271", "Re 1.394 -2.431 -0.036", "Re -1.408 2.423 -0.036", "Re 0.012 -1.593 -2.322", "Re -1.374 0.807 -2.322", "Re 1.446 2.422 -0.035", "Re 2.820 0.041 -0.035", "Re 1.400 0.808 -2.316", "Re -2.738 -1.581 2.178", "Re 2.762 -1.580 2.173", "Re 0.013 3.181 2.173", "Re -2.742 -1.583 -2.236", "Re 2.764 -1.582 -2.232", "Re 0.012 3.184 -2.232", "Re 0.014 0.008 4.485", "Re 0.014 0.008 -4.574", "Re -4.098 -2.366 -0.027", "Re -1.365 -3.989 2.207", "Re -4.138 0.812 2.207", "Re 0.017 4.767 -0.026", "Re 4.136 -2.369 -0.026", "Re 1.393 -3.989 2.209", "Re -2.758 3.201 2.209", "Re 1.390 -3.989 -2.263", "Re -2.759 3.199 -2.263"]}, "notes_on_the_results": {"doubts": ["The two farthest sites differ by 0.056 eV, or 18% of the largest energy near the fault, so the reference is that uncertain."]}, "run_times": ["r²SCAN relaxation of the perfect crystal, in the DFT code (2 atoms): 23 s on 8 vCPUs (AMD EPYC).", "r²SCAN relaxation of a fault, with single points of it and of the perfect crystal, in the DFT code (12 atoms): 305 s on 16 vCPUs (AMD EPYC).", "a search of a guest's sites and forms on the learned potential PET-MAD (144 atoms): 76 s on 16 vCPUs (Intel Xeon).", "r²SCAN runs of the wide cell without a guest, in the DFT code, 2 runs (144 atoms): 252 to 672 s each on 16 vCPUs (AMD EPYC, Intel Xeon Platinum 8488C).", "r²SCAN relaxation and single point of a guest at one site, in the DFT code, 5 runs (144 atoms): 2,845 to 4,695 s each on 16 vCPUs (AMD EPYC, AMD EPYC 9755, Intel Xeon).", "PBEsol search for the perfect crystal's volume, in the DFT code (2 atoms): 11 s on 8 vCPUs (AMD EPYC).", "PBEsol single points on r²SCAN's structures, in the DFT code, 3 runs (144 atoms): 1,332 to 1,460 s each on 16 vCPUs (AMD EPYC 9755, Intel Xeon 6975P-C).", "RPBE search for the perfect crystal's volume, in the DFT code (2 atoms): 14 s on 8 vCPUs (AMD EPYC).", "RPBE single points on r²SCAN's structures, in the DFT code, 3 runs (144 atoms): 1,548 to 1,633 s each on 16 vCPUs (AMD EPYC 9755)."]}